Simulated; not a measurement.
{"formula": "Cs8ZrMo6O24", "space_group": "C2/m", "property": "band gap", "method": {"name": "HSE06, without phonons or spin–orbit coupling, but for the values that name the coupling", "program": "dft"}, "notes": ["Coordinates of k are in the reciprocal axes of the conventional cell."], "values": {"band_gap_eV": 5.46, "gap_type": "indirect, but nearly direct", "valence_top_at": "zone-boundary point k = (0, 1, 0)", "conduction_bottom_at": "zone-boundary point k = (0.5, 0.5, 0)", "least_direct_gap_eV": 5.47, "least_direct_gap_at": "zone-boundary point k = (0.5, 0.5, 0)", "band_gap_with_spin_orbit_eV": 5.46}, "structure": {"cell": {"a": 10.401, "b": 19.494, "c": 8.353, "beta": 108.85}, "sites": [["Cs", "4g", 0, 0.3358, 0], ["Cs", "4i", 0.2115, 0, 0.1477], ["Cs", "8j", 0.1916, 0.327, 0.6108], ["Zr", "2c", 0, 0, 0.5], ["Mo", "4i", 0.3802, 0, 0.7037], ["Mo", "8j", 0.1013, 0.154, 0.7821], ["O", "4i", 0.2112, 0, 0.5382], ["O", "4i", 0.353, 0, 0.8984], ["O", "8j", 0.0091, 0.2242, 0.2738], ["O", "8j", 0.0138, 0.0746, 0.6863], ["O", "8j", 0.0242, 0.4277, 0.312], ["O", "8j", 0.1693, 0.1459, 0.0026], ["O", "8j", 0.2342, 0.171, 0.704]], "relaxed_in": "r²SCAN", "starting_structure": "a measured one from the Crystallography Open Database"}, "ground_state": {"method": "r²SCAN", "program": "dft", "energy_above_hull_meV_per_atom": 0, "band_gap_eV": 4.38, "magnetic_order": "none"}, "notes_on_the_results": {"notes": ["Spin–orbit coupling doesn't change the gap in r²SCAN on this structure, and so is taken not to change HSE06's."], "on_the_method": {"known_error": "In our tests on 35 oxides of early transition metals to which it gave over 4 eV, HSE06's gap was always wider than the measured one, mostly an edge of absorption, by 1.0 eV on average."}}, "run_times": {"this_property": ["HSE06 single point with band energies (39 atoms, 6 k-points, bands at 5 k-points): 29 s on 32 vCPUs (AMD EPYC).", "r²SCAN+SOC single point with band energies (39 atoms, 12 k-points, with a search for the band edges over many further k-points): 36 s on 16 vCPUs (AMD EPYC).", "Together these used 25 vCPU-minutes.", "Of these, the runs added for a study of the band edges with spin–orbit coupling (methods run: r²SCAN+SOC) used 9.6 vCPU-minutes.", "A calculation may also rest on runs that weren't added for it."]}}